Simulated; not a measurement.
{"formula": "Ca3BiN", "space_group": "Pm-3m", "property": "point defect", "of": {"defect": "N on Bi's site"}, "method": {"name": "r²SCAN supercell at one k-point, searched from several starting structures in PBEsol, relaxed in VASP, given its energies by single points in our DFT code, corrected for its size, and set against HSE06's band edges", "program": "VASP 6.6.1 for the supercells' structures, with our DFT code for their energies, our DFT code for the band edges and the permittivity, and pydefect 0.10.1 for the correction", "known_error": "This sort of defect wasn't checked systematically, but donors' levels deeper than 0.1 eV were 0.4 eV from measured ones on average, and anion vacancies' 0.6 eV; formation energies were 0.5 eV off for Schottky and Frenkel pairs, nearly all in halides, and a like calculation of neutral oxygen vacancies was 0.8 eV off. All those tests but the oxygen vacancies' had VASP's energies for the supercells, and not our DFT code's. The cells weren't relaxed again in our DFT code, which would usually change the energies only slightly."}, "notes": ["N₂ is taken as no richer than at 1000 K and 1 bar, and all else is at 0 K.", "The remaining notes are on the crystal's structure and ground state.", "The ground state's two gaps alone don't show whether spin–orbit coupling has inverted the bands.", "Without spin–orbit coupling, the gap in r²SCAN of a compound of Pb, Bi or Po can be far wider than the real one, as it is in PbTe and Bi₂Te₃.", "With spin–orbit coupling a gap in r²SCAN is usually too narrow, unless the bands are inverted, so it needn't be nearer the real one than the gap without."], "caution": "Some of these results are doubtful; see the notes after them.", "values": {"host_band_gap_eV": 1.05, "stable_charges": [0], "transition_levels": [], "formation_energy_with_fermi_level_at_valence_band_top_eV": {"0": 2.33, "-1": 3.53, "-2": 5.31}, "formation_energy_with_fermi_level_in_mid_gap_eV": 2.33, "growth_for_these_energies": {"favours_the_defect": "most", "chemical_potentials_from_elements_at_0_K_eV": {"N": -1.03, "Bi": -2.35}, "in_equilibrium_with": ["solid Ca₃N₂ from the Materials Project"]}, "opposite_growth": {"chemical_potentials_from_elements_at_0_K_eV": {"N": -1.32, "Bi": -0.51}, "in_equilibrium_with": ["solid Ca₃Bi₂ from our own calculations"], "adds_to_formation_energy_eV": 2.13}}, "structure": {"cell": {"a": 4.885}, "sites": [["Ca", "3c", 0, 0.5, 0.5], ["Bi", "1a", 0, 0, 0], ["N", "1b", 0.5, 0.5, 0.5]], "relaxed_in": "r²SCAN", "starting_structure": "a measured one from the Crystallography Open Database"}, "ground_state": {"method": "r²SCAN", "program": "our DFT code", "energy_above_hull_meV_per_atom": 0, "magnetic_order": "none"}, "notes_on_the_results": {"notes": ["Charges from +2 to −2 were calculated, in a supercell of 50 atoms whose images lie 10.9 Å apart. There, at one mean-value k-point, away from Γ, VASP relaxed 20 defect structures with PBEsol, and then, with r²SCAN, the best at each charge that the defect held. A relaxation stops, often at its first step in the second functional, once it is predicted to gain under 4 meV more in the first or 8 meV in the second, and that gain is counted. One that runs out of steps may have up to 50 meV left. The size correction (after Kumagai and Oba) uses a static permittivity of 24.", "Aligned by the mean electrostatic potential, HSE06's valence-band top lies 0.25 eV below r²SCAN's, and its conduction-band bottom 0.10 eV above r²SCAN's, whose gap is 0.70 eV with the supercell's settings. These values leave out spin–orbit coupling, which narrows the ground state's gap by 0.34 eV. Unless it is said below, a deep level stays put while those edges move, so its depth changes by that edge's shift.", "The formation energies and levels are from single points in our DFT code with r²SCAN, at the same k-point, on the structures that VASP relaxed: the perfect cell's and the defect's at charges of +2, +1, 0, −1 and −2. The elements' energies are our DFT code's too, as the chemical potentials are. The structures, the spins and the orbitals that decide which states count are VASP's. So are r²SCAN's own gap and band edges above.", "The defect is neutral at every Fermi level, with no level in the gap. No negative state was found to be stable in the gap (though the crossing (0/−1) lies only 0.14 eV inside the conduction band).", "At a charge of 0, it has 4 Ca at 2.43 to 2.46 Å, where Bi had 12 Ca at 3.45 Å (of which 8 Ca are now 3.67 to 4.55 Å away), and lies 1.3 Å off the site.", "These numbers aren't settled, and are only for information. With the Fermi level at the valence-band top, the formation energy came out at 5.12 eV at a charge of +2.", "With the Fermi level at the valence-band top, the formation energy is 5.18 eV at a charge of +1. By these runs that charge is never stable, and in a larger cell the defect may not keep it.", "At a charge of −2, where it isn't stable, the last carriers may be the band's own, which only so small a cell holds near the defect. An electron that might trap itself beside it wasn't sought. Only the nearest neighbours are listed, so longer bonds may be left out."]}, "run_times": {"this_property": ["Our DFT code, HSE06 single point (5 atoms, 128 k-points): 8 s on 16 vCPUs (AMD EPYC).", "Our DFT code, r²SCAN single point with band energies (5 atoms, 256 k-points, bands at 4 k-points): 8 s on 4 vCPUs (Intel Xeon).", "Our DFT code, r²SCAN DFPT Γ-point phonons, permittivity and Born charges with their ground state (5 atoms, 500 k-points, 2,916-point k-mesh for the density and further k-points of its own for the field's response): 59 s on 4 vCPUs (AMD EPYC 9R45).", "pydefect, finite-size charge corrections, 21 runs: 2 to 3 s each on 4 vCPUs, summing to 43 s.", "Our DFT code, r²SCAN single point, 6 runs (50 atoms, 1 k-point): from 19 s (charged cell) to 41 s (spin-polarised, charged cell) on 4 vCPUs (Intel Xeon), summing to 2.7 min.", "Its runs, timed or not, include those on the perfect crystal, and any on an element, but not those behind its hull of competing phases."]}}